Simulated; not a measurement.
{"material": "amorphous Ge₂₅As₅Se₄₇Te₂₃", "family": "selector and phase-change alloys", "design": {"base": "Se", "second": "As", "second_percent": 5, "third": "Ge", "third_percent": 25, "fourth": "Te", "fourth_percent": 23}, "nominal_atomic_percent": {"As": 5.0, "Ge": 25.0, "Se": 47.0, "Te": 23.0}, "method": "One cell of this glass, which learned potentials quenched from the melt and DFT then relaxed. One cell's values scatter about the glass's. The melts were cooled under a load, which was chosen to bring six trial glasses near their measured densities. So fast a quench leaves more disorder than a real glass has, and the composition may really crystallise or unmix. VASP then calculated the cells in r²SCAN+rVV10 at one k-point, without spin. A cell counts as relaxed if no force is over 0.15 eV/Å. A learned potential proposes how the ions follow a strain or a field, and directions in which it slides are pinned. That can leave one cell's modulus a fifth too high. The moduli are Voigt's averages, an upper bound. Neighbours are counted within 0.4 Å of the sum of their covalent radii but not across four-membered rings, and their means are over the atoms. The mean bond length averages each kind of bond's median. The formation energy is from the elements' crystals and molecules, whose runs had their own cutoff and k-meshes, with no correction. The electrons' responses are plain r²SCAN's. The spectrum is of independent electrons on a finer mesh, with the empty bands raised by HSE06's shift. Tauc's line is fitted where α is 100,000 to 400,000 per cm. The index is at 1550 nm, from that spectrum alone. The index leaves out the defects' absorption, below the Tauc gap or under 0.25 eV in r²SCAN. A nearly gapless cell's index can be a fifth from the others'.", "check_against_measurements": {"summary": "Against measurements on chalcogenide films and glasses, this method's mean error, and its root-mean-square error in a change, were: density 3% low and 4% (32 cases, and 1 with no value); Young's modulus 14% low and 20% (32 cases); index 7% high and 11% (18 cases); dielectric constant κ 4% high and 24% (8 cases, and 2 with no value); Tauc gap 22% low and 29% (27 cases). Over amorphous materials of all sorts, they were 1% high and 2% for 50 bond lengths, and 1% high and 13% for 53 coordination numbers. Between like materials the Tauc gap did no better than predicting no change. There were too few cases to judge dielectric constant κ. No formation energy or thermal conductivity was compared.", "properties": {"density": {"bar": "met", "least_change_taken_as_resolved": "10%"}, "Young's modulus": {"bar": "missed, with an error in a change of 20%, against a bar of 13% and 44% for predicting no change", "least_change_taken_as_resolved": "22%"}, "refractive index": {"bar": "missed, with an error in a change of 11%, against a bar of 3.5% and 22% for predicting no change", "least_change_taken_as_resolved": "13%"}, "mean bond length": {"bar": "missed, with an error in a change of 2.7% among films, against a bar of 2% and 22% for predicting no change", "least_change_taken_as_resolved": "4%"}, "mean coordination number": {"bar": "missed, with an error in a change of 13% (15% among films), against a bar of 10% and 69% for predicting no change", "least_change_taken_as_resolved": "17%"}}, "failed": {"Tauc gap, between like materials": "an error in a change of 29%, against a bar of 9% and 24% for predicting no change"}}, "atoms_in_the_cell": {"As": 6, "Ge": 25, "Se": 47, "Te": 23}, "density_g_per_cm3": 4.666, "youngs_modulus_gpa": 18.362, "mean_coordination": 2.594, "mean_bond_length_angstrom": 2.483, "formation_energy_ev_per_atom": -0.088, "static_dielectric_constant": 14.827, "refractive_index": 3.235, "tauc_gap_ev": 0.771, "bulk_modulus_gpa": 15.993, "shear_modulus_gpa": 7.016, "electronic_dielectric_constant": 9.581, "hse06_gap_between_levels_at_gamma_ev": 0.712, "failures": [], "structure_from_the_learned_potential": {"cubic_cell_side_angstrom": 14.703, "positions_angstrom": {"As": [[5.97, 0.812, 2.425], [3.371, 7.233, 11.654], [14.426, 8.365, 3.288], [4.864, 5.652, 7.426], [12.96, 2.949, 5.963], [13.241, 10.247, 10.854]], "Ge": [[1.53, 4.434, 12.589], [11.959, 5.605, 7.895], [5.66, 12.267, 4.726], [0.493, 13.374, 13.148], [9.063, 1.41, 11.306], [4.547, 10.45, 12.543], [2.19, 6.765, 5.145], [10.245, 5.636, 12.167], [8.492, 5.997, 1.328], [5.323, 4.774, 1.573], [14.549, 1.055, 2.074], [7.894, 4.418, 12.512], [6.618, 3.163, 9.126], [11.711, 2.991, 13.729], [10.481, 3.444, 5.747], [0.88, 13.855, 4.866], [6.656, 12.683, 14.152], [10.975, 2.453, 2.464], [13.132, 0.612, 6.843], [1.682, 6.132, 1.55], [14.507, 12.128, 1.898], [13.836, 1.699, 13.197], [7.082, 9.791, 3.792], [10.118, 8.481, 10.464], [8.573, 9.771, 7.233]], "Se": [[2.69, 9.08, 13.029], [4.983, 14.545, 4.455], [0.031, 3.009, 11.412], [9.962, 2.072, 0.364], [1.674, 12.616, 11.187], [6.128, 10.353, 14.283], [6.437, 3.872, 6.851], [1.103, 6.468, 11.474], [10.496, 4.519, 3.553], [8.047, 8.656, 1.85], [1.094, 1.381, 4.09], [0.388, 11.366, 14.433], [7.333, 2.096, 12.765], [0.86, 4.351, 0.193], [13.248, 10.513, 3.134], [14.229, 8.867, 9.157], [9.523, 7.975, 12.672], [3.826, 3.769, 12.514], [8.403, 8.036, 8.902], [4.495, 6.25, 5.108], [9.735, 4.992, 7.382], [3.897, 12.731, 12.403], [8.003, 11.929, 4.319], [2.15, 13.717, 6.899], [6.757, 5.116, 10.458], [13.254, 3.032, 2.112], [3.951, 6.764, 1.438], [13.123, 14.269, 12.348], [10.935, 10.661, 10.171], [1.358, 6.482, 7.333], [13.331, 13.376, 5.459], [1.809, 12.55, 3.104], [7.132, 4.951, 3.049], [4.897, 10.556, 3.239], [8.43, 1.652, 9.017], [6.576, 5.604, 14.258], [13.003, 13.982, 1.764], [11.475, 0.086, 8.471], [11.058, 2.73, 11.399], [7.186, 8.474, 5.769], [13.226, 3.612, 8.244], [1.011, 5.263, 3.664], [10.532, 0.568, 3.871], [1.759, 9.001, 4.427], [5.635, 9.631, 10.569], [11.831, 5.322, 14.008], [0.453, 8.102, 1.013]], "Te": [[8.741, 13.24, 0.85], [6.926, 13.147, 11.564], [1.404, 0.862, 14.525], [10.382, 11.34, 14.508], [13.095, 6.802, 5.869], [4.011, 2.619, 2.254], [10.519, 9.603, 1.997], [4.778, 14.199, 0.455], [8.68, 1.62, 5.294], [0.698, 10.864, 7.837], [10.738, 7.729, 4.849], [10.279, 13.078, 6.951], [10.995, 10.156, 6.34], [7.546, 12.123, 7.974], [4.896, 11.544, 7.132], [3.686, 1.408, 11.652], [4.372, 1.789, 8.994], [9.647, 13.623, 11.574], [12.159, 6.742, 10.253], [13.998, 12.504, 9.588], [2.656, 4.226, 8.008], [3.671, 8.536, 9.358], [0.728, 0.733, 8.204]]}}, "structure_relaxed_by_dft": {"cubic_cell_side_angstrom": 14.693, "positions_angstrom": {"As": [[5.955, 0.687, 2.305], [3.355, 7.302, 11.644], [14.453, 8.381, 3.362], [4.859, 5.667, 7.491], [12.972, 2.964, 6.003], [13.136, 10.112, 10.755]], "Ge": [[1.467, 4.57, 12.671], [12.002, 5.636, 7.97], [5.542, 12.063, 4.441], [0.363, 13.419, 13.227], [9.137, 1.331, 11.303], [4.633, 10.468, 12.516], [2.181, 6.752, 5.256], [10.216, 5.542, 11.907], [8.611, 5.712, 1.46], [5.377, 4.663, 1.633], [14.425, 1.051, 2.146], [7.982, 4.375, 12.554], [6.633, 3.168, 9.246], [11.655, 3.099, 13.758], [10.481, 3.462, 5.894], [0.963, 13.97, 4.937], [6.801, 12.743, 13.991], [10.912, 2.489, 2.586], [13.122, 0.639, 6.895], [1.709, 6.144, 1.63], [14.508, 12.126, 2.024], [13.785, 1.822, 13.289], [6.991, 9.616, 3.545], [10.027, 8.449, 10.332], [8.544, 9.79, 7.027]], "Se": [[2.751, 9.153, 13.076], [4.924, 14.367, 4.303], [0.04, 3.085, 11.487], [9.898, 2.238, 0.439], [1.476, 12.636, 11.251], [6.355, 10.401, 14.147], [6.379, 3.831, 6.964], [1.04, 6.602, 11.55], [10.519, 4.589, 3.707], [8.023, 8.417, 1.683], [1.051, 1.487, 4.077], [0.369, 11.427, 14.519], [7.432, 2.029, 12.77], [0.708, 4.454, 0.258], [13.244, 10.485, 3.203], [14.11, 8.929, 8.918], [9.284, 7.815, 12.465], [3.794, 4.009, 12.608], [8.333, 8.072, 8.724], [4.444, 6.106, 5.121], [9.75, 5.044, 7.508], [3.952, 12.715, 12.243], [7.868, 11.786, 3.887], [2.304, 14.003, 6.927], [6.73, 5.116, 10.568], [13.2, 3.062, 2.17], [3.995, 6.647, 1.448], [12.985, 14.386, 12.515], [10.868, 10.628, 10.046], [1.393, 6.466, 7.463], [13.415, 13.419, 5.506], [1.854, 12.641, 3.14], [7.134, 4.815, 3.18], [4.747, 10.262, 3.047], [8.519, 1.775, 9.038], [6.687, 5.468, 14.388], [12.927, 13.929, 1.908], [11.396, 0.041, 8.419], [11.187, 2.582, 11.431], [7.231, 8.387, 5.574], [13.312, 3.646, 8.287], [0.96, 5.319, 3.73], [10.506, 0.563, 4.01], [1.696, 9.024, 4.701], [5.698, 9.442, 10.637], [11.775, 5.42, 13.859], [0.709, 8.252, 1.154]], "Te": [[8.998, 13.331, 0.543], [6.878, 13.182, 11.383], [1.303, 0.902, 14.594], [10.354, 11.144, 14.331], [13.069, 6.755, 5.889], [4.037, 2.525, 2.184], [10.401, 9.473, 1.837], [4.778, 14.037, 0.356], [8.676, 1.662, 5.4], [0.752, 11.034, 7.892], [10.721, 7.601, 4.803], [10.41, 13.017, 6.717], [10.976, 10.179, 6.166], [7.477, 12.155, 7.617], [4.855, 11.447, 6.91], [3.865, 1.573, 11.963], [4.402, 1.753, 9.257], [9.622, 13.516, 11.285], [12.274, 6.937, 10.25], [13.939, 12.53, 9.634], [2.683, 4.265, 8.172], [3.656, 8.593, 9.371], [0.661, 0.744, 8.342]]}}, "run_times": ["melt and quench on a learned NEP in LAMMPS, and an anneal on PET-MAD-S 1.6, 6 runs (99 to 101 atoms): 817 to 924 s each on 4 vCPUs (AMD EPYC).", "r²SCAN+rVV10 relaxation in VASP, 6 runs (99 to 101 atoms): 626 to 1,415 s each on 16 vCPUs (AMD EPYC, Intel Xeon).", "r²SCAN response to a field in VASP, 4 runs (99 to 101 atoms): 1,009 to 3,460 s each on 16 vCPUs (AMD EPYC, Intel Xeon).", "r²SCAN+rVV10 force constants in VASP, 4 runs (99 to 101 atoms): 547 to 832 s each on 16 vCPUs (AMD EPYC, Intel Xeon).", "r²SCAN+rVV10 elastic constants in VASP, 6 runs (99 to 101 atoms): 706 to 1,048 s each on 16 vCPUs (AMD EPYC, Intel Xeon).", "HSE06 levels in VASP, 4 runs (99 to 101 atoms): 148 to 216 s each on 16 vCPUs (AMD EPYC, Intel Xeon).", "r²SCAN optical spectrum in VASP, 4 runs (99 to 101 atoms): 514 to 661 s each on 16 vCPUs (AMD EPYC)."]}